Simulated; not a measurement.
{"formula": "AgRu(PO4)2", "space_group": "C2/m", "property": "magnetic ground state among collinear orders", "method": {"name": "r²SCAN", "program": "dft", "known_error": "On oxides and halides that come out as metals without a U in our tests, it told rightly whether a magnet has a net moment or is an antiferromagnet in 25 of 44, and gave moments to 32 of 38 that have no magnetic order. Its competing phases and elements may have used one too. Put on one zero, their energies agreed within 0.13 meV per atom in nine of ten, but about one magnetic run in fifty ended in another state."}, "notes": ["The moments are spins alone, and a site's is that within a sphere whose radius is about 0.4 of its atom's shortest bond. That holds only a third to three quarters of a 4d or 5d ion's spin.", "A label such as O1 counts that element's sites, in the structure's order.", "Without a U, r²SCAN can turn an insulating oxide or halide with moments into a metal.", "r²SCAN can give a metal moments that are too large, or that the real one lacks, and can choose the wrong order."], "caution": "Some of these results are doubtful; see the notes after them.", "values": {"magnetic_order": "antiferromagnetic", "kind_of_order_is_decided_in_this_method": true, "net_moment_μB_per_formula_unit": 0.0, "site_moments_μB": {"Ag": [0.26, -0.26], "Ru": [1.29, -1.29], "O1": [0.1, -0.1], "O2": [0.05, -0.05], "O3": [0.07, -0.07]}, "list_of_orders": [{"order": "the ground state's order (spins opposed in half of the Ru–Ru pairs at 4.78 Å and none at 7.19 Å)", "energy_meV_per_magnetic_atom": -29}, {"order": "spins opposed in all of the Ru–Ru pairs at 4.78 Å and none at 7.19 Å", "energy_meV_per_magnetic_atom": -10.7}, {"order": "spins opposed in half of the Ru–Ru pairs at 4.78 Å and all at 7.19 Å", "energy_meV_per_magnetic_atom": -6.4}, {"order": "parallel spins", "energy_meV_per_magnetic_atom": 0}]}, "structure": {"cell": {"a": 8.027, "b": 5.21, "c": 7.206, "beta": 93.24}, "sites": [["Ag", "2a", 0, 0, 0], ["Ru", "2c", 0, 0, 0.5], ["P", "4i", 0.3445, 0, 0.2825], ["O", "4i", 0.2331, 0, 0.4507], ["O", "4i", 0.2575, 0, 0.0941], ["O", "8j", 0.0403, 0.2583, 0.6966]], "relaxed_in": "r²SCAN", "starting_structure": "a calculated one, made by putting other elements into a structure from the Materials Project or the Crystallography Open Database and relaxing it with the learned potential PET-OMat"}, "ground_state": {"method": "r²SCAN", "program": "dft", "energy_above_hull_meV_per_atom": 11}, "notes_on_the_results": {"notes": ["By their coarse meshes of k-points, the list's energies can be several meV off.", "Spins are opposed in half of the Ru–Ru pairs at 4.78 Å and in all at 5.21 Å. The spins form alternating (110) layers, 4.4 Å apart.", "This is the lowest state found from ten collinear starts. The list's distances and energies, per Ru, are from rougher runs with fewer k-points, on the structure relaxed from parallel spins. With the two compared states relaxed and with the full k-points, this state lies 32 meV per Ru below parallel spins. The list leaves out further states, from +17.1 up.", "The ground state leaves out spin–orbit coupling, which is strong on Ru, and can change or remove the moments, and with them the order and any gap."]}}